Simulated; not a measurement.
{"formula": "SiC", "space_group": "P6_3mc", "property": "a dopant's or impurity's charge states, levels and formation energy", "of": {"defect": "B on Si's site", "site": ["Si", "2b", "1/3", "2/3", 0.2501]}, "series": ["Guests on Si's site in SiC (P6_3mc)", "B on Si's site in different crystals"], "results": {"r²SCAN": {"method": {"name": "r²SCAN supercell at one k-point, searched from several starting structures in PBEsol, corrected for its size, and set against HSE06's band edges, with the energies of the states that are stable or nearly so from a larger supercell of 184 atoms", "program": "VASP 6.6.1 for the supercells and the alignment of the band edges, and our DFT code for the host's permittivities, gap in HSE06 and competing phases, with our own scripts for the search, the relaxations and the size correction", "known_error": "As it's run here, 23 levels of single acceptors were 0.20 eV from measured ones on average, or 48% of their mean depth, and mostly too deep. It gave no value for 1 more, which may be the harder ones. The tests of the method as it's run here weren't blind: the calculation, and our rules for which values count, were refined after results on those cases had been seen, though nothing was fitted to them. With earlier builds and no larger supercell, a blind test missed our pass mark on 15 acceptors, whose depths were 0.20 eV from measured ones on average (75% of the mean depth), and mostly too large. Localised holes have come out as much as 0.8 eV too deep, which for Zn in Ga₂O₃ was 108% of the measured depth. Formation energies were checked only for 8 interstitial 3d metals in Si, and were 0.43 eV (16%) from measured ones on average, and mostly too low.", "formation_energies": "They are VASP's, all shifted by under 0.01 eV, which is our DFT code's difference from it on single points at a charge of −1, each with its own elements. That is because VASP's PAW files here are lighter."}, "values": {"host_band_gap_in_HSE06_eV": 3.14, "stable_charges": [0, -1], "further_charges_may_be_stable": true, "transition_levels": [{"charges": "0/-1", "rests_on": "the carrier's orbital in the distorted cell without it, which avoids self-interaction", "above_valence_band_eV": 0.38, "below_conduction_band_eV": 2.76}], "formation_energy_with_fermi_level_at_valence_band_top_eV": {"0": 2.56, "-1": 2.94}, "formation_energy_with_fermi_level_in_mid_gap_eV": 1.37, "growth_for_these_energies": {"favours_the_defect": "most", "chemical_potentials_from_elements_at_0_K_eV": {"B": -0.16, "Si": -0.59}, "in_equilibrium_with": ["elemental C", "solid B₄C from the Materials Project"]}, "unpaired_electrons": {"0": 1, "-1": 0}}, "bader_charges": {"method": "Bader's partition of r²SCAN's density in our DFT code, on VASP's structures and spins, in units of e. They are usually much smaller than formal charges.", "by_the_cell's_charge": {"−1": {"guest": 1.77, "atom_that_it_replaces": 2.88, "nearest_neighbours": [{"element": "C", "count": 4, "mean_charge": -2.73, "in_the_perfect_crystal": -2.89}]}}}, "second_code": {"method": "Our DFT code repeated the stable states in r²SCAN as single points on VASP's structures and spins, with its own PAW files and its own energies of the elements. It then searched each for a lower electronic state, with the spin free and the atoms held. The structures, the band edges, any change in a larger supercell and any hydrogen-like estimate are taken from the first calculation, so those aren't checked. For a localised carrier only the closed shell at its structure was repeated, since its energy is taken from that.", "levels_above_valence_band": {"(0/−1)": {"VASP_eV": 0.38, "dft_eV": 0.38, "difference_as_percent_of_the_gap": -0.2}}, "formation_energy_from_the_elements_in_mid_gap": {"VASP_eV": 1.8, "dft_eV": 1.8, "difference_as_percent": 0.2}, "search_by_charge": {"−1": "It found no state more than 0.05 eV lower."}}}, "HSE06": {"method": {"name": "HSE06 supercell at one k-point, with the atoms relaxed from where r²SCAN left them after a search in PBEsol, and corrected for its size, with r²SCAN's changes of energy in a larger supercell of 184 atoms", "program": "Our DFT code, after the semilocal runs in VASP 6.6.1, with our own scripts for the search, the relaxations and the size correction", "known_error": "As it's run here, 22 levels of single acceptors were 0.12 eV from measured ones on average, or 29% of their mean depth. It gave no value for 2 more, which may be the harder ones. The tests of the method as it's run here weren't blind: the calculation, and our rules for which values count, were refined after results on those cases had been seen, though nothing was fitted to them. It usually binds a localised hole less deeply than the study in r²SCAN does."}, "values": {"host_band_gap_eV": 3.14, "stable_charges": [0, -1], "further_charges_may_be_stable": true, "transition_levels": [{"charges": "0/-1", "above_valence_band_eV": 0.26, "below_conduction_band_eV": 2.88}], "capture_of_a_carrier": {"charge_before": 0, "captures": "electron", "zero_phonon_line_eV": 2.88, "relaxation_energy_eV": 0.98, "mean_phonon_energy_meV": 62, "huang_rhys_factor": 16.0, "classical_barrier_to_nonradiative_capture_eV": 0.91, "emission_peak_if_radiative_eV": 1.89, "emission_width_at_300_K_eV": 0.64}}}, "DD-RSH-CAM": {"method": {"name": "DD-RSH-CAM supercell at one k-point, with the atoms relaxed from where r²SCAN left them after a search in PBEsol, and from its own state with a further hole, and corrected for its size, with r²SCAN's changes of energy in a larger supercell of 184 atoms", "program": "Our DFT code, after the semilocal runs in VASP 6.6.1, with our own scripts for the search, the relaxations and the size correction", "known_error": "As it's run here, 20 levels of single acceptors were 0.53 eV from measured ones on average, or 122% of their mean depth, and mostly too deep. We count that as a miss. It gave no value for 4 more, which may be the harder ones. The tests of the method as it's run here weren't blind: the calculation, and our rules for which values count, were refined after results on those cases had been seen, though nothing was fitted to them. Localised holes have come out over 1 eV too deep, which for Li in MgO is over 150% of the measured depth."}, "values": {"host_band_gap_eV": 3.34, "stable_charges": [0, -1], "further_charges_may_be_stable": true, "transition_levels": [{"charges": "0/-1", "above_valence_band_eV": 0.45, "below_conduction_band_eV": 2.89}]}}}, "formation_energy_from_the_elements_in_mid_gap": {"about": "The guest comes from its element at 0 K, and any atom that it replaces returns to its own, so no compound limits their chemical potentials. The Fermi level is in the middle of HSE06's gap, and each method has its own lowest charge there. The elements have r²SCAN's structures and magnetic orders in each method, but for weak moments and moves worth under 0.05 eV, and any change that r²SCAN found in a larger supercell is added in each, unless the notes on HSE06 say otherwise. Unless it's noted otherwise, the r²SCAN and rev-vdW-DF2 values are VASP's, shifted by our DFT code's difference from it on single points in r²SCAN. The HSE06 value comes from the same code and supercells as its levels, with no dispersion forces. The rev-vdW-DF2 value comes from single points in VASP on r²SCAN's structures and spins, at each charge within 0.5 eV of the lowest in r²SCAN. HSE06's and rev-vdW-DF2's formation energies haven't been checked against measurements.", "r²SCAN": {"program": "VASP, shifted towards our DFT code", "charge": -1, "energy_eV": 1.8}, "HSE06": {"program": "our DFT code", "charge": -1, "energy_eV": 1.78, "by_charge_with_fermi_level_at_valence_band_top_eV": {"0": 3.09, "−1": 3.35}}, "rev-vdW-DF2": {"program": "VASP, shifted towards our DFT code", "charge": -1, "energy_eV": 1.44}, "agreement": {"on_the_sign": "they agree", "spread_eV": 0.36, "spread_as_percent_of_the_mean_size": 22}}, "explaining_quantities": {"about": "These are for the first supercell, and the charges that came out stable, except those whose energy is only an estimate. Each functional relaxes from the last one's structure, and stops once it's predicted to gain under 8 meV more (16 in r²SCAN, after its first step), so distances may be a few hundredths of an Å off its own minimum, or still the last one's. One k-point can split bonds that should be equal, by as much as 6% for a soft centre in a narrow gap, and so a splitting of that size doesn't show a real distortion. A guest's move off its site may be false too. Orbitals are Kohn–Sham ones at the supercell's one k-point, which misses the band edges, and count from that functional's own valence-band top with no correction for the cell's charge, so they aren't transition levels. The nearest atoms needn't all be bonded.", "host_band_edges_on_r²SCAN's_structure_with_the_mean_potentials_aligned": {"r²SCAN": {"valence_band_top_eV": 0.0, "conduction_band_bottom_eV": 2.61}, "HSE06": {"valence_band_top_eV": -0.48, "conduction_band_bottom_eV": 2.66}}, "host_static_permittivity_in_r²SCAN_principal_values": [9.8, 9.8, 10.4], "r²SCAN": {"moments_and_shares": "within VASP's atomic spheres", "nearest_atoms_of_the_replaced_atom_Å": {"C": [1.89, 1.89, 1.89, 1.89]}, "by_charge": {"0": {"nearest_atoms_Å": {"C": [1.66, 1.66, 1.67, 2.29]}, "guest_off_its_site_Å": 0.3, "largest_move_of_a_host_atom_Å": 0.15, "percent_of_the_trapped_carrier_on_the_guest": 6}, "-1": {"no_atom_moved_in_this_functional": true, "nearest_atoms_Å": {"C": [1.75, 1.75, 1.76, 1.77]}, "guest_off_its_site_Å": 0.01, "largest_move_of_a_host_atom_Å": 0.13, "the_cell's_moment_μB": 0, "highest_filled_orbital": {"eV": 0.03, "percent_on_the_guest": 2}, "lowest_empty_orbital": {"eV": 3.05, "percent_on_the_guest": 0}}}}, "HSE06": {"moments_and_shares": "Hirshfeld's and Voronoi's, in our DFT code", "nearest_atoms_of_the_replaced_atom_Å": {"C": [1.89, 1.89, 1.89, 1.89]}, "by_charge": {"0": {"nearest_atoms_Å": {"C": [1.66, 1.66, 1.67, 2.3]}, "guest_off_its_site_Å": 0.3, "largest_move_of_a_host_atom_Å": 0.15, "the_cell's_moment_μB": 1, "moment_on_the_guest_μB": 0.04, "highest_filled_orbital": {"eV": -0.03, "percent_on_the_guest": 1}, "lowest_empty_orbital": {"eV": 1.26, "percent_on_the_guest": 8}}, "-1": {"no_atom_moved_in_this_functional": true, "nearest_atoms_Å": {"C": [1.75, 1.75, 1.76, 1.77]}, "guest_off_its_site_Å": 0.01, "largest_move_of_a_host_atom_Å": 0.13, "the_cell's_moment_μB": 0, "highest_filled_orbital": {"eV": 0.02, "percent_on_the_guest": 2}, "lowest_empty_orbital": {"eV": 3.59, "percent_on_the_guest": 0}}}}, "DD-RSH-CAM": {"moments_and_shares": "Hirshfeld's and Voronoi's, in our DFT code", "nearest_atoms_of_the_replaced_atom_Å": {"C": [1.89, 1.89, 1.89, 1.89]}, "by_charge": {"0": {"nearest_atoms_Å": {"C": [1.66, 1.66, 1.67, 2.31]}, "guest_off_its_site_Å": 0.3, "largest_move_of_a_host_atom_Å": 0.15, "the_cell's_moment_μB": 1, "moment_on_the_guest_μB": 0.04, "highest_filled_orbital": {"eV": -0.03, "percent_on_the_guest": 1}, "lowest_empty_orbital": {"eV": 1.59, "percent_on_the_guest": 9}}, "-1": {"no_atom_moved_in_this_functional": true, "nearest_atoms_Å": {"C": [1.75, 1.75, 1.76, 1.77]}, "guest_off_its_site_Å": 0.01, "largest_move_of_a_host_atom_Å": 0.13, "the_cell's_moment_μB": 0, "highest_filled_orbital": {"eV": 0.02, "percent_on_the_guest": 2}, "lowest_empty_orbital": {"eV": 3.8, "percent_on_the_guest": 0}}}}}, "structure": {"host": {"relaxed_in": "r²SCAN", "relaxed_by": "our DFT code", "cell": {"a": 3.078, "c": 10.077}, "sites": [["Si", "2a", 0, 0, 0], ["Si", "2b", "1/3", "2/3", 0.2501], ["C", "2a", 0, 0, 0.1874], ["C", "2b", "1/3", "2/3", 0.4381]], "starting_structure": "a calculated one from the Alexandria database"}, "defect_in_r²SCAN": {"supercell_vectors_Å": [[0.0, 0.0, 10.077], [9.233, 5.331, 0.0], [0.0, 10.662, 0.0]], "the_16_nearest_atoms_from_the_guest_by_charge_Å": {"0": [["C", 1.19, 0.95, -0.68], ["C", -0.23, -1.5, -0.68], ["C", -0.21, 0.12, 1.66], ["C", -1.87, 1.07, -0.77], ["Si", 1.3, -2.5, -0.09], ["Si", 2.82, 0.13, -0.09], ["Si", -0.24, -1.63, 2.39], ["Si", 1.29, 1.02, 2.39], ["Si", 1.26, 2.76, -0.09], ["Si", -1.76, -2.48, -0.09], ["Si", 1.27, 1.0, -2.58], ["Si", -0.24, -1.6, -2.59], ["Si", -1.75, 1.01, 2.36], ["Si", -1.76, 2.81, -0.09], ["Si", -3.32, 0.12, -0.1], ["Si", -1.77, 1.02, -2.63]], "-1": [["C", -1.43, 0.83, -0.58], ["C", 0.0, -1.65, -0.58], ["C", 1.44, 0.83, -0.59], ["C", 0.0, 0.0, 1.77], ["Si", -3.02, 0.0, 0.0], ["Si", -1.51, 0.88, -2.47], ["Si", -1.51, 2.62, 0.0], ["Si", -1.51, -2.62, 0.0], ["Si", 0.01, -1.75, -2.47], ["Si", -1.5, 0.87, 2.48], ["Si", 1.52, -2.62, 0.0], ["Si", 0.01, -1.74, 2.48], ["Si", 1.52, 2.62, 0.0], ["Si", 3.03, 0.0, 0.0], ["Si", 1.52, 0.88, -2.47], ["Si", 1.51, 0.87, 2.48]]}}}, "notes": {"on all the methods": ["Charges from +1 to −1 were calculated, in a supercell of 96 atoms whose images lie 10.1 Å apart. There, at one mean-value k-point, away from Γ, VASP relaxed 39 defect structures with PBEsol, and then, with r²SCAN, the best at each charge that the defect held. A relaxation stops, often at its first step in the second functional, once it is predicted to gain under 4 meV more in the first or 8 meV in the second (16 after its first step), and that gain is counted. One that runs out of steps may have up to 50 meV left. The size correction (after Kumagai and Oba) uses a static permittivity of 9.8 to 10.4 by axis. Of the structures in PBEsol, 16 began from random distortions on the reported site, at charges of +1 and −1, and twelve of these came to no usable end. Where PBEsol left other forms near the best there, the lowest few were relaxed in r²SCAN too. Last, two in PBEsol began from the best structure of a nearby charge. That stage found no clearly lower state that is counted. Each of two sites of Si had its own search through the charges. The numbers here are for the site Si2, on which the defect costs least in r²SCAN, to within 0.05 eV, at a charge of −1.", "The levels on the other site are only for information, and are from r²SCAN's energies in the first supercell, counted from HSE06's valence-band top. On Si1 it costs 0.04 eV more in mid-gap, and has (0/−1) shallow, about 0.15 eV from the valence-band top by a hydrogen-like model.", "Only the nearest neighbours are listed, so longer bonds may be left out.", "An element's sites are numbered in the order in which the structure lists them.", "Every value leaves out spin–orbit coupling, which in r²SCAN hardly changes the host's gap.", "The host was relaxed with its symmetry kept. On a coarser k-mesh that both codes took, VASP's gap with the supercell's PAW files differs from our DFT code's in HSE06 by +0.004 eV (+0.1%), and in DD-RSH-CAM by +0.027 eV (+0.8%).", "DD-RSH-CAM's share of exact exchange comes from the electronic permittivity in r²SCAN, and wasn't made self-consistent. Fitted to the screening in the random-phase approximation on r²SCAN's bands, its inverse range is 1.45 Å⁻¹.", "The search can still miss a lower structure. In 91 settled defects of a random sample, twelve further random starting structures at each charge that they held lowered the least energy at some Fermi level by over 0.1 eV in 11, in r²SCAN's first supercell. The median of those falls was 0.4 eV (17% of the gap), and the largest 1.9 eV. Counting unstable charges too, 27 of 424 states fell by over 0.1 eV. This record's values include no such further random structures.", "To scale any error here, 0.1 eV is 3.2% of this crystal's gap in HSE06. The tests and other runs of ours that the methods' notes cite mostly used earlier builds of the programs."], "on r²SCAN": ["Aligned by the mean electrostatic potential, HSE06's valence-band top lies 0.48 eV below r²SCAN's, and its conduction-band bottom 0.05 eV above r²SCAN's, whose gap is 2.61 eV with the supercell's settings. Unless it is said below, a deep level stays put while those edges move, so its depth changes by that edge's shift.", "With r²SCAN, VASP also relaxed the states that are stable or nearly so in a larger supercell, of 184 atoms whose images lie 13.0 Å apart, and corrected them likewise. That changed their energies by +0.06 eV at 0 with the hole trapped, +0.02 eV at 0 with the hole trapped in another way and −0.02 eV at −1. The results include those changes, while the structures and the relaxation that follows a capture are the first cell's. Any other charge takes the change of the nearest one that was repeated without a trapped carrier. Counting from the valence-band top, the first cell alone gave (0/−1) at 0.46 eV.", "At the level (0/−1) the hole is localised on a single C (one with 1 B and 3 Si neighbours), though it is at the point of spreading. Its energy is taken from the orbital that it empties, in the distorted cell with that orbital filled, since r²SCAN would spread it out, and moves with the valence-band top from r²SCAN to HSE06. It isn't known whether the defect can turn positive, since no starting structure put a second hole into the first one's distortion.", "At a charge of −1, it has 4 C at 1.76 Å, where Si had 4 C at 1.89 Å. At a charge of 0 the defect has the localised hole. 36% of its orbital is on one C. The C's bond to B, of 1.75 Å, lengthens by 0.54 Å, and its 3 bonds to Si, of 1.89 Å, shorten by 0.03 Å. The C moves 0.29 Å relative to those neighbours.", "The following capture's numbers are only for information, and aren't settled, since the carrier is loosely trapped, and in an earlier test in GaN such a one's emission came out 0.8 eV too low, or 23% of its gap. At a charge of 0 the defect can capture an electron from the conduction-band bottom, which frees 2.76 eV. The atoms then move, by 1.5 amu^½ Å in mass-weighted distance, and give 0.87 eV to phonons, so the emission peaks at 1.89 eV. Of that relaxation, 0.10 eV is the correction for the cell's size, mostly for the ions' polarisation beyond it. The motion and its forces are only those within the cell. By the forces that set off that motion, the phonons' mean energy is 59 meV, and so the Huang–Rhys factor is 15. That makes the band 0.53 eV wide at half its height in the cold, and 0.59 eV at 300 K. The two states' parabolas cross 1.0 eV up, which is the classical barrier to capture without light. Any error in HSE06's gap passes into these energies.", "With the Fermi level less than 0.20 eV below the conduction-band bottom its energy is below zero, so it would form until it had pushed the Fermi level back.", "In GaN, two holes that spread as far over their neighbours as this one still came out about 0.2 eV too deep, or 6% of its gap, in the larger supercell. HSE06 often makes so wide a gap too narrow, by a few tenths of an eV or, in the widest, by over 2 eV, so levels may lie further from one edge or both than is given, and one just inside the true gap may be missed. The edges' error also passes into the formation energies of charged states, and of those with a shallow or localised carrier.", "The chemical potentials rest on energies at 0 K in r²SCAN, by our DFT code, of the elements, the host and any competing phases, each relaxed within its symmetry and searched for lower magnetic states in small cells. Those phases were picked from lists of known and predicted crystals by earlier calculations and learned potentials' estimates, so one may have been missed. Unmeasured cells that seem to be only the host with a little of the guest weren't counted."], "on HSE06": ["Our DFT code then relaxed the perfect cell and three of the defect's structures in HSE06, on the same lattice. The perfect cell's atoms hardly moved. The valence-band top and the gap of 3.14 eV are HSE06's by our DFT code for the crystal's own cell, whose atoms were relaxed likewise, but on a k-mesh and with its symmetry kept. That hardly changed the gap.", "At each structure's end our DFT code searched for a lower electronic state, with the net spin free. The atoms were held in that search, so it can miss a state that is lower only once they have moved. For the states that count it found none more than 0.03 eV lower.", "With r²SCAN, VASP also relaxed the states that are stable or nearly so in a larger supercell, of 184 atoms whose images lie 13.0 Å apart, and corrected them likewise. That changed their energies by +0.06 eV at 0 and −0.02 eV at −1. HSE06 wasn't run in that cell, and its energies at those charges are given the same changes. Any other charge takes the change of the nearest one that was repeated without a trapped carrier. Where its own hole is spread and not trapped, that state takes the change of the one without it.", "As the Fermi level rises through the gap, the defect's charge goes from 0 to −1. (0/−1) lies 0.26 eV above the valence-band top and 2.88 eV below the conduction-band bottom. No positive state was found to be stable in the gap (but no starting structure put a second hole into the first one's distortion).", "Counting from the valence-band top, the study from r²SCAN's energies, in the same gap, has (0/−1) at 0.38 eV. That study's energy at a charge of 0 isn't plain r²SCAN's, whose self-interaction tends to spread a carrier. The trapped hole's energy is taken from its orbital, as calculated in the same structure without that carrier.", "At a charge of −1, it has 4 C at 1.76 Å, where Si had 4 C at 1.89 Å. At a charge of 0, with one unpaired electron and 42% of the atoms' spin on one C, it has 3 C at 1.67 Å, where Si had 4 C at 1.89 Å (of which 1 C is now 2.30 Å away), and lies 0.3 Å off the site.", "The defect's own relaxation in HSE06 gained 0.01 eV at 0 and 0.00 eV at −1. With self-interaction taken out, the study in r²SCAN traps a hole 0.38 eV from the valence-band top, at a charge of 0. Methods can differ by half an eV or more on such a carrier, even on one structure.", "At a charge of 0 the defect can capture an electron from the conduction-band bottom, which frees 2.88 eV. The atoms then move, by 1.5 amu^½ Å in mass-weighted distance, and give 0.98 eV to phonons, so the emission peaks at 1.89 eV. Of that relaxation, 0.10 eV is the correction for the cell's size, mostly for the ions' polarisation beyond it. The motion and its forces are only those within the cell. By the forces that set off that motion, the phonons' mean energy is 62 meV, and so the Huang–Rhys factor is 16. That makes the band 0.58 eV wide at half its height in the cold, and 0.64 eV at 300 K. The two states' parabolas cross 0.91 eV up, which is the classical barrier to capture without light. Any error in HSE06's gap passes into these energies. Stiff modes rule the phonons' mean energy, so the Huang–Rhys factor is a lower bound. This hybrid's light, as it's calculated here, wasn't checked against measurement.", "These further numbers aren't settled. A state at a charge of +1 isn't counted, since a carrier is held only weakly or loosely, and a distortion that wasn't calculated might trap it. If it is counted, then by HSE06's own states, at +1, 0 and −1, the uncounted state at a charge of +1 misses being stable by 0.03 eV.", "HSE06 often makes so wide a gap too narrow, by a few tenths of an eV or, in the widest, by over 2 eV, so levels may lie further from one edge or both than is given, and one just inside the true gap may be missed.", "The search can miss holes that are trapped on separate anions, and the hybrid was given a further start for them only where its notes say so, on one choice of atoms. So a state with several holes may lie lower than any here, by some tenths of an eV or more, which would move or add levels on the valence band's side."], "on DD-RSH-CAM": ["Our DFT code then relaxed the perfect cell and four of the defect's structures in DD-RSH-CAM, on the same lattice. The perfect cell's atoms hardly moved. The valence-band top and the gap of 3.34 eV are DD-RSH-CAM's by our DFT code for the crystal's own cell, whose atoms were relaxed likewise, but on a k-mesh and with its symmetry kept. That hardly changed the gap. DD-RSH-CAM's share of exact exchange falls from 100% at short range to 15% at long range, which is the inverse of the crystal's electronic permittivity, and is half way between at 0.3 Å.", "At each structure's end our DFT code searched for a lower electronic state, with the net spin free. The atoms were held in that search, so it can miss a state that is lower only once they have moved. For the states that count it found none more than 0.03 eV lower.", "At a charge of +1 the defect was also relaxed from this hybrid's state at a charge of 0, with a further hole put on another C nearby, which gave no clearly lower state with that hole trapped.", "With r²SCAN, VASP also relaxed the states that are stable or nearly so in a larger supercell, of 184 atoms whose images lie 13.0 Å apart, and corrected them likewise. That changed their energies by +0.06 eV at 0 and −0.02 eV at −1. DD-RSH-CAM wasn't run in that cell, and its energies at those charges are given the same changes. Any other charge takes the change of the nearest one that was repeated without a trapped carrier. Where its own hole is spread and not trapped, that state takes the change of the one without it.", "No positive state was found to be stable in the gap.", "Counting from the valence-band top, the study from r²SCAN's energies, in HSE06's gap of 3.1 eV, has (0/−1) at 0.38 eV. That puts (0/−1) 2.76 eV below HSE06's conduction-band bottom. That study's energy at a charge of 0 isn't plain r²SCAN's, whose self-interaction tends to spread a carrier. The trapped hole's energy is taken from its orbital, as calculated in the same structure without that carrier.", "At a charge of −1, it has 4 C at 1.76 Å, where Si had 4 C at 1.89 Å. At a charge of 0, with one unpaired electron and 42% of the atoms' spin on one C, it has 3 C at 1.67 Å, where Si had 4 C at 1.89 Å (of which 1 C is now 2.31 Å away), and lies 0.3 Å off the site.", "The defect's own relaxation in DD-RSH-CAM gained 0.01 eV at 0 and 0.00 eV at −1. With self-interaction taken out, the study in r²SCAN traps a hole 0.38 eV from the valence-band top, at a charge of 0. Methods can differ by half an eV or more on such a carrier, even on one structure.", "The atoms then move, by 1.5 amu^½ Å in mass-weighted distance, and give 0.99 eV to phonons, so the emission peaks at 1.90 eV. Of that relaxation, 0.10 eV is the correction for the cell's size, mostly for the ions' polarisation beyond it. The motion and its forces are only those within the cell. By the forces that set off that motion, the phonons' mean energy is 61 meV, and so the Huang–Rhys factor is 16. That makes the band 0.58 eV wide at half its height in the cold, and 0.64 eV at 300 K. The two states' parabolas cross 0.91 eV up, which is the classical barrier to capture without light. Any error in DD-RSH-CAM's gap passes into these energies. Stiff modes rule the phonons' mean energy, so the Huang–Rhys factor is a lower bound. This hybrid's light, as it's calculated here, wasn't checked against measurement.", "These further numbers aren't settled. A state at a charge of +1 isn't counted, since a carrier is held only weakly or loosely, and a distortion that wasn't calculated might trap it. If it is counted, then by DD-RSH-CAM's own states, at +1, 0 and −1, (+1/0) lies 0.15 eV above the valence-band top.", "The search can miss holes that are trapped on separate anions, and the hybrid was given a further start for them only where its notes say so, on one choice of atoms. So a state with several holes may lie lower than any here, by some tenths of an eV or more, which would move or add levels on the valence band's side."]}, "run_times": ["HSE06 single point, with a search for lower states, in our DFT code, 2 runs (96 atoms): 147 to 270 s each on 8 vCPUs (AMD EPYC, Intel Xeon).", "HSE06 relaxation, with a search for lower states, in our DFT code, 2 runs (96 atoms): 65 to 360 s each on 8 vCPUs (AMD EPYC, Intel Xeon).", "HSE06 band edges of the host in our DFT code, 2 runs (8 atoms): 6 to 9 s each on 16 vCPUs (AMD EPYC).", "HSE06 relaxation of the host's own cell in our DFT code (8 atoms): 11 s on 8 vCPUs (AMD EPYC).", "HSE06 relaxation, with a search for lower states, in our DFT code, 2 runs (96 atoms): 13 to 19 s each on one H100.", "DD-RSH-CAM single point, with a search for lower states, in our DFT code, 2 runs (96 atoms): 216 to 237 s each on 8 vCPUs (AMD EPYC, Intel Xeon).", "DD-RSH-CAM relaxation, with a search for lower states, in our DFT code, 3 runs (96 atoms): 75 to 2,188 s each on 8 vCPUs (AMD EPYC, Intel Xeon).", "DD-RSH-CAM band edges of the host in our DFT code, 2 runs (8 atoms): 7 to 9 s each on 16 vCPUs (AMD EPYC).", "DD-RSH-CAM relaxation of the host's own cell in our DFT code (8 atoms): 19 s on 8 vCPUs (AMD EPYC).", "DD-RSH-CAM relaxation, with a search for lower states, in our DFT code (96 atoms): 29 s on one H200.", "DD-RSH-CAM relaxation, with a search for lower states, in our DFT code (96 atoms): 26 s on one H100.", "HSE06 single point of a reference in our DFT code, 2 runs (2 to 12 atoms): 7 to 14 s each on 8 vCPUs (AMD EPYC).", "r²SCAN single point, with a search for lower states, in our DFT code, 3 runs (96 atoms): 26 to 39 s each on 8 vCPUs (AMD EPYC).", "r²SCAN single point of a reference in our DFT code, 2 runs (2 to 12 atoms): 2 to 3 s each on 8 vCPUs (AMD EPYC)."]}